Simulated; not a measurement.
{"formula": "Y8Cu3Si3S21", "space_group": "P2_1", "property": "electric field gradients and quadrupole couplings", "method": {"name": "r²SCAN", "program": "dft", "known_error": "In our tests on 74 crystals, none a known magnet or with a U, 83 quadrupole couplings lay typically 10% from the measured ones, but small ones can be far off, and in four salts with nearly degenerate d orbitals Fe's Mössbauer splittings were mostly 1.6 to 3 times too large."}, "notes": ["The gradients are for atoms at rest. Vzz is the tensor's principal value of largest size. A coupling is the size of eQVzz/h, for the isotope's tabulated quadrupole moment Q (Stone, IAEA, INDC(NDS)-0833, 2021). A site's number counts its element's sites in the structure's order.", "The gradients are those of the magnetic state, whose order, uneven filling of the orbitals or slight distortion can give a site a gradient or an asymmetry that the structure's symmetry forbids. Where it makes a site's atoms differ, the largest is given. An NQR line leaves out the hyperfine field of that order, which would split it.", "The remaining notes are on the crystal's structure and ground state.", "r²SCAN can choose the wrong magnetic order, or give one to a crystal that really has none."], "caution": "Some of these results are doubtful; see the notes after them.", "values": {"sites": {"Y1": {"Vzz_1e21_V_per_m2": -7.21, "asymmetry": 0.26}, "Y2": {"Vzz_1e21_V_per_m2": -6.15, "asymmetry": 0.34}, "Y3": {"Vzz_1e21_V_per_m2": -5.45, "asymmetry": 0.53}, "Y4": {"Vzz_1e21_V_per_m2": -7.05, "asymmetry": 0.75}, "Y5": {"Vzz_1e21_V_per_m2": -5.28, "asymmetry": 0.84}, "Y6": {"Vzz_1e21_V_per_m2": -5.49, "asymmetry": 0.87}, "Y7": {"Vzz_1e21_V_per_m2": -5.22, "asymmetry": 0.17}, "Y8": {"Vzz_1e21_V_per_m2": -5.88, "asymmetry": 0.75}, "Cu1": {"Vzz_1e21_V_per_m2": 9.75, "asymmetry": 0.25, "Vzz_axis": "at 79° to its shortest bond (to S)", "isotope": "63Cu", "quadrupole_coupling_size_MHz": 51.9, "highest_NQR_line_MHz": 26.2}, "Cu2": {"Vzz_1e21_V_per_m2": 9.3, "asymmetry": 0.47, "Vzz_axis": "towards a neighbouring S", "isotope": "63Cu", "quadrupole_coupling_size_MHz": 49.5, "highest_NQR_line_MHz": 25.6}, "Cu3": {"Vzz_1e21_V_per_m2": 4.32, "asymmetry": 0.82, "Vzz_axis": "at 75° to its shortest bond (to S)", "isotope": "63Cu", "quadrupole_coupling_size_MHz": 23.0, "highest_NQR_line_MHz": 12.7}, "Si1": {"Vzz_1e21_V_per_m2": -1.59, "asymmetry": 0.45}, "Si2": {"Vzz_1e21_V_per_m2": -1.03, "asymmetry": 0.31}, "Si3": {"Vzz_1e21_V_per_m2": -1.29, "asymmetry": 0.51}, "S1": {"Vzz_1e21_V_per_m2": 5.73, "asymmetry": 0.52, "isotope": "33S", "quadrupole_coupling_size_MHz": 9.61, "highest_NQR_line_MHz": 5.02}, "S2": {"Vzz_1e21_V_per_m2": 9.07, "asymmetry": 0.14, "isotope": "33S", "quadrupole_coupling_size_MHz": 15.2, "highest_NQR_line_MHz": 7.64}, "S3": {"Vzz_1e21_V_per_m2": 4.66, "asymmetry": 0.61, "isotope": "33S", "quadrupole_coupling_size_MHz": 7.82, "highest_NQR_line_MHz": 4.15}, "S4": {"Vzz_1e21_V_per_m2": 8.72, "asymmetry": 0.14, "isotope": "33S", "quadrupole_coupling_size_MHz": 14.6, "highest_NQR_line_MHz": 7.34}, "S5": {"Vzz_1e21_V_per_m2": 8.69, "asymmetry": 0.13, "isotope": "33S", "quadrupole_coupling_size_MHz": 14.6, "highest_NQR_line_MHz": 7.31}, "S6": {"Vzz_1e21_V_per_m2": 9.77, "asymmetry": 0.07, "isotope": "33S", "quadrupole_coupling_size_MHz": 16.4, "highest_NQR_line_MHz": 8.21}, "S7": {"Vzz_1e21_V_per_m2": 5.74, "asymmetry": 0.52, "isotope": "33S", "quadrupole_coupling_size_MHz": 9.63, "highest_NQR_line_MHz": 5.03}, "S8": {"Vzz_1e21_V_per_m2": 11.0, "asymmetry": 0.27, "isotope": "33S", "quadrupole_coupling_size_MHz": 18.5, "highest_NQR_line_MHz": 9.37}, "S9": {"Vzz_1e21_V_per_m2": 4.21, "asymmetry": 0.26, "isotope": "33S", "quadrupole_coupling_size_MHz": 7.06, "highest_NQR_line_MHz": 3.57}, "S10": {"Vzz_1e21_V_per_m2": 8.54, "asymmetry": 0.02, "isotope": "33S", "quadrupole_coupling_size_MHz": 14.3, "highest_NQR_line_MHz": 7.17}, "S11": {"Vzz_1e21_V_per_m2": 13.2, "asymmetry": 0.39, "isotope": "33S", "quadrupole_coupling_size_MHz": 22.1, "highest_NQR_line_MHz": 11.3}, "S12": {"Vzz_1e21_V_per_m2": 10.1, "asymmetry": 0.13, "isotope": "33S", "quadrupole_coupling_size_MHz": 17.0, "highest_NQR_line_MHz": 8.5}, "S13": {"Vzz_1e21_V_per_m2": 11.0, "asymmetry": 0.22, "isotope": "33S", "quadrupole_coupling_size_MHz": 18.4, "highest_NQR_line_MHz": 9.29}, "S14": {"Vzz_1e21_V_per_m2": 9.47, "asymmetry": 0.17, "isotope": "33S", "quadrupole_coupling_size_MHz": 15.9, "highest_NQR_line_MHz": 7.98}, "S15": {"Vzz_1e21_V_per_m2": 9.93, "asymmetry": 0.07, "isotope": "33S", "quadrupole_coupling_size_MHz": 16.7, "highest_NQR_line_MHz": 8.34}, "S16": {"Vzz_1e21_V_per_m2": 9.14, "asymmetry": 0.14, "isotope": "33S", "quadrupole_coupling_size_MHz": 15.3, "highest_NQR_line_MHz": 7.69}, "S17": {"Vzz_1e21_V_per_m2": 10.6, "asymmetry": 0.17, "isotope": "33S", "quadrupole_coupling_size_MHz": 17.7, "highest_NQR_line_MHz": 8.9}, "S18": {"Vzz_1e21_V_per_m2": 9.48, "asymmetry": 0.46, "isotope": "33S", "quadrupole_coupling_size_MHz": 15.9, "highest_NQR_line_MHz": 8.24}, "S19": {"Vzz_1e21_V_per_m2": 10.1, "asymmetry": 0.51, "isotope": "33S", "quadrupole_coupling_size_MHz": 16.9, "highest_NQR_line_MHz": 8.83}, "S20": {"Vzz_1e21_V_per_m2": 9.13, "asymmetry": 0.08, "isotope": "33S", "quadrupole_coupling_size_MHz": 15.3, "highest_NQR_line_MHz": 7.66}, "S21": {"Vzz_1e21_V_per_m2": 8.76, "asymmetry": 0.22, "isotope": "33S", "quadrupole_coupling_size_MHz": 14.7, "highest_NQR_line_MHz": 7.41}}}, "structure": {"cell": {"a": 9.633, "b": 17.848, "c": 9.871, "beta": 120.3}, "sites": [["Y", "2a", 0.1623, 0, 0.2862], ["Y", "2a", 0.1364, 0.3308, 0.2646], ["Y", "2a", 0.1461, 0.6528, 0.2825], ["Y", "2a", 0.2178, 0.3373, 0.8588], ["Y", "2a", 0.2375, 0.993, 0.8844], ["Y", "2a", 0.2248, 0.6615, 0.871], ["Y", "2a", 0.3632, 0.166, 0.6314], ["Y", "2a", 0.3633, 0.8292, 0.6426], ["Cu", "2a", 0.014, 0.8809, 0.5194], ["Cu", "2a", 0.0287, 0.2384, 0.5058], ["Cu", "2a", 0.0423, 0.5286, 0.5188], ["Si", "2a", 0.3266, 0.8035, 0.1715], ["Si", "2a", 0.3352, 0.4666, 0.1713], ["Si", "2a", 0.3459, 0.1369, 0.172], ["S", "2a", 0.0846, 0.5083, 0.3265], ["S", "2a", 0.1002, 0.186, 0.337], ["S", "2a", 0.1068, 0.8594, 0.3547], ["S", "2a", 0.0982, 0.7501, 0.0345], ["S", "2a", 0.1123, 0.088, 0.0315], ["S", "2a", 0.1009, 0.4209, 0.0248], ["S", "2a", 0.1409, 0.5183, 0.7694], ["S", "2a", 0.1432, 0.1929, 0.7541], ["S", "2a", 0.1654, 0.8477, 0.7729], ["S", "2a", 0.2316, 0.0238, 0.5989], ["S", "2a", 0.2291, 0.3249, 0.5799], ["S", "2a", 0.2138, 0.686, 0.588], ["S", "2a", 0.3401, 0.9206, 0.1752], ["S", "2a", 0.338, 0.2571, 0.1629], ["S", "2a", 0.3387, 0.5863, 0.171], ["S", "2a", 0.4148, 0.7527, 0.3984], ["S", "2a", 0.4352, 0.093, 0.4009], ["S", "2a", 0.4256, 0.4192, 0.3959], ["S", "2a", 0.4742, 0.0952, 0.0671], ["S", "2a", 0.4735, 0.7539, 0.0898], ["S", "2a", 0.476, 0.4213, 0.0799]], "relaxed_in": "r²SCAN", "starting_structure": "a calculated one from the Materials Project"}, "ground_state": {"method": "r²SCAN", "program": "dft", "energy_above_hull_meV_per_atom": 64, "magnetic_order": "antiferromagnetic"}, "notes_on_the_results": {"notes": ["By Löwdin's projections, Cu1's d orbitals hold 9.72 electrons, and dxy + dx²−y² − (dxz + dyz)/2 − dz² is +0.02, with z along the axis of Vzz; Cu2's d orbitals hold 9.54 electrons, and dxy + dx²−y² − (dxz + dyz)/2 − dz² is +0.31, with z along the axis of Vzz; Cu3's d orbitals hold 9.55 electrons, and dxy + dx²−y² − (dxz + dyz)/2 − dz² is +0.06, with z along the axis of Vzz. These counts move charge from anions to cations, so they compare only between sites with like neighbours, and to about 0.03 electron. A positive imbalance makes Vzz more positive, but uneven p orbitals, which aren't counted, often outweigh it.", "Where the asymmetry is near 1, Vzz's sign and axis say little.", "The remaining notes are on the crystal's structure and ground state.", "The crystal's relaxation moved far from the starting structure.", "Calculated moments can open a gap as narrow as this crystal's in one that is really a metal, as r²SCAN's do in TaSe₂, though a real gap may also be wider."]}, "run_times": {"this_property": ["r²SCAN single point with electric field gradients (140 atoms, 16 k-points, spin-polarised): 18 min on 32 vCPUs (Intel Xeon).", "r²SCAN single point (140 atoms, 16 k-points, spin-polarised): 23 min on 32 vCPUs (Intel Xeon).", "Together these used 22 vCPU-hours."]}}